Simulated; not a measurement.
{"formula": "(NH4)2Mn3(P2O7)2·2H2O", "space_group": "P2_1/c", "property": "effective masses", "method": {"name": "r²SCAN+U+rVV10 without spin–orbit coupling or phonons, as the bare bands' conductivity masses, averaged over each edge's carriers at 300 K", "program": "The DFT code and BoltzTraP2 26.3.1"}, "notes": ["The layers lie in the bc plane.", "A carrier's mass is the harmonic mean over directions.", "The distance to the next band is the least at one k-point, among the states within 0.1 eV of the edge.", "A density-of-states mass is that of one band with both spins which would hold as many carriers.", "The moments are held in their order, which a real crystal may have lost at 300 K. Another order, even of nearly the same energy, can halve or double a heavy mass.", "Values are capped at 50 mₑ. A heavier mass is only rough, and the interpolation's noise can make it far too light.", "These masses can depend strongly on the U, and with the same U two codes differed by a quarter in one of our tests. Real carriers in such a crystal may hop as small polarons, which are left out.", "The remaining notes are on the crystal's structure and ground state.", "In our tests on oxides of divalent Mn or Ni, the gap in r²SCAN with a U was mostly too narrow, by up to 1.8 eV.", "r²SCAN+U+rVV10 can choose the wrong magnetic order, or give one to a crystal that really has none."], "caution": "Some of these results are doubtful; see the notes after them.", "values": {"electron_mass_mₑ": 0.49, "electron_masses_by_direction_mₑ": {"at 19° from [10−1]": 0.48, "along b": 0.49, "at 18° from [101]": 0.5}, "electron_mass_within_layers_mₑ": 0.49, "electron_density_of_states_mass_mₑ": 0.31, "effective_density_of_conduction_states_at_300_K_per_cm3": 4.3e+18, "conduction_bottom_at": "Γ", "distance_to_the_next_conduction_band_of_its_spin_eV": 1.11, "distance_to_the_conduction_bottom_of_the_other_spin_eV": 0.1, "hole_mass_mₑ": "over 50", "hole_masses_by_direction_mₑ": {"at 4° from [10−1]": "over 50", "along b": "over 50", "at 4° from [101]": "over 50"}, "hole_mass_within_layers_mₑ": "over 50", "hole_density_of_states_mass_mₑ": 18, "effective_density_of_valence_states_at_300_K_per_cm3": 1.9e+21, "valence_top_at": "Γ", "distance_to_the_next_valence_band_of_its_spin_eV": 0.0, "distance_to_the_valence_top_of_the_other_spin_eV": 0.09}, "structure": {"cell": {"a": 9.343, "b": 8.236, "c": 9.431, "beta": 99.05}, "sites": [["N", "4e", 0.4306, 0.2369, 0.0225], ["H", "4e", 0.2231, 0.033, 0.7436], ["H", "4e", 0.352, 0.1917, 0.5547], ["H", "4e", 0.3805, -0.0079, 0.714], ["H", "4e", 0.4334, 0.1253, 0.0745], ["H", "4e", 0.4111, 0.2192, 0.9144], ["H", "4e", 0.4678, 0.7094, 0.9473], ["Mn", "2a", 0, 0, 0], ["Mn", "4e", 0.1379, 0.6394, 0.0023], ["P", "4e", 0.0993, 0.2001, 0.2887], ["P", "4e", 0.3016, 0.5568, 0.7331], ["O", "4e", 0.0054, 0.2048, 0.1413], ["O", "4e", 0.0432, 0.0787, 0.3886], ["O", "4e", 0.133, 0.1356, 0.8576], ["O", "4e", 0.186, 0.6243, 0.615], ["O", "4e", 0.255, 0.1311, 0.2584], ["O", "4e", 0.2785, 0.5034, 0.1679], ["O", "4e", 0.3041, 0.642, 0.8764], ["O", "4e", 0.4498, 0.5419, 0.6898]], "relaxed_in": "r²SCAN+U+rVV10 (U = 1.7 eV on Mn)", "starting_structure": "a measured one from the Crystallography Open Database"}, "ground_state": {"method": "r²SCAN+U+rVV10", "program": "dft", "energy_above_hull_meV_per_atom": 0, "magnetic_order": "ferrimagnetic", "kind_of_order_is_decided_in_this_method": false}, "notes_on_the_results": {"notes": ["Holes, whose edge lies at Γ: 230 mₑ at 4° from [10−1], 600 along b and 680 at 4° from [101], with a harmonic mean of 400. Within the layers the mass runs from 300 mₑ along c to 600 along b, with a harmonic mean of 400. Their density-of-states mass, that of one band with both spins which would hold as many carriers as all their valleys do, is 18.1 mₑ. At the edge's own wavevector, the next band of its spin lies 0.03 eV lower. Among the states within 0.1 eV of the edge, that vertical distance falls to zero. The other spin's edge lies about 0.09 eV lower.", "A check of the slopes at some points suggests that the interpolation makes the holes about 9% too heavy.", "The remaining notes are on the crystal's structure and ground state.", "The magnetic order is undecided, since the lowest states are too close to rank with confidence."], "on_the_method": {"known_error": "We have no test on magnets or on bands as narrow as its holes', whose masses depend strongly on the functional and the U, and whose real carriers often hop as small polarons."}}, "run_times": {"this_property": ["r²SCAN+U+rVV10 single point with band energies, 7 runs (74 atoms, 60 k-points, spin-polarised): from 75 s (bands at 28 k-points) to 4.1 min (bands at 160 k-points) on 16 vCPUs (AMD EPYC), summing to 20 min.", "BoltzTraP2, band interpolation and Boltzmann transport (74 atoms, 12 bands, 223 irreducible k-points): 3 s on 4 vCPUs (Intel Xeon).", "Together these used 5.3 vCPU-hours."]}}